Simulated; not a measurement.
{"material": "amorphous Sr₀.₆Sc₀.₄O₁.₂ on 4H-SiC", "family": "amorphous insulators on GaN and silicon carbide", "design": {"channel": "4H-SiC", "host": "Sr", "guest": "Sc", "share": 0.4, "nitrogen": 0}, "what": "one periodic stack of amorphous Sr₀.₆Sc₀.₄O₁.₂ and 4H-SiC(0001), with two interfaces", "formula": "Sc18Sr27C120H24O66Si120", "method": "Quenched from the melt with the learned potential PET-MAD, and partly relaxed in r²SCAN with the channel's inner planes held. The barriers use this stack's line-up, HSE06 edges for the channel, and dielectric-dependent PBE0 edges for the vibrating glass. The channel is two mirrored halves, whose backs are capped with hydrogen and face each other across a gap.", "check_against_measurements": {"summary": "Barriers for holes were compared with 18 photoemission values from three groups, mostly of simple oxides on GaN. A change of insulator within one group's values was 0.63 eV off, against 1.03 eV for predicting no change, but among the metal oxides alone it was hardly better than predicting no change. Barriers for electrons failed the same check (1.6 eV off, no better than no change), and oxynitrides, the interface's own dipole and the other properties are unchecked.", "properties": {"barrier for holes": {"bar": "missed, with an error in a change of 0.63 eV, where 0.5 was allowed and predicting no change gives 1.03", "least_change_taken_as_resolved": "0.65 eV"}}, "failed": {"barrier for electrons": "an error in a change of 1.63 eV, against a bar of 0.50 and 1.60 for predicting no change"}}, "known_limit": "Against 12 measured cases on GaN and SiC, ten of this method's conduction edges were within about 0.8 eV, as often high as low. MgO's was about 3 eV too low, and that of an oxide of Al and Ti 1.5 eV too high. So a change in the barrier for electrons between insulators was no better than predicting none.", "caveats": ["By our own rule, a cell is partly crystallised if its cations' strongest Bragg peak is over half a perfect crystal's. Glassy ones have 0.15 to 0.4 of it, and some lie between.", "The hybrid's gaps of these glasses can miss those of real films by about 2 eV either way. Silica's is 9.9 eV against a measured 8.9 (Afanas'ev and Stesmans, 2000), and MgO's barriers on GaN are 2.3 eV for holes and 0.1 for electrons, against a measured 1.2 and 2.8 (Supardan and colleagues, 2019)."], "quench_ps": 13.8, "partly_crystallised": false, "strongest_bragg_peak_of_the_cations": 0.26, "barriers_ev": {"electrons": -0.263, "holes": 2.067}, "r2scan_gap_at_one_k_point_ev": 1.882, "largest_force_left_ev_angstrom": 0.168, "structure_from_learned_potential": {"lattice_angstrom": [[9.228, 5.328, 0.0], [-9.228, 5.328, 0.0], [0.0, 0.0, 49.303]], "sites_fractional": [["Si", 0.0016, 0.5031, 0.5495], ["Si", 0.1678, 0.8397, 0.5532], ["Si", 0.9998, 0.9987, 0.5574], ["Si", 0.1669, 0.337, 0.5581], ["Si", 0.3325, 0.6735, 0.5558], ["Si", 0.3384, 0.1727, 0.5564], ["Si", 0.4988, 0.5009, 0.5578], ["Si", 0.6659, 0.8296, 0.5586], ["Si", 0.5003, 0.0027, 0.5575], ["Si", 0.6649, 0.3327, 0.5571], ["Si", 0.8334, 0.6663, 0.556], ["Si", 0.8319, 0.1658, 0.558], ["C", 0.1667, 0.6707, 0.5415], ["C", 0.3369, 0.0048, 0.5426], ["C", 0.1667, 0.1689, 0.5446], ["C", 0.332, 0.5031, 0.5442], ["C", 0.5022, 0.8366, 0.544], ["C", 0.5028, 0.3375, 0.5431], ["C", 0.6668, 0.6656, 0.5438], ["C", 0.8332, 0.9997, 0.5447], ["C", 0.667, 0.1676, 0.544], ["C", 0.8317, 0.4993, 0.543], ["C", 0.9976, 0.8338, 0.5424], ["C", 0.9997, 0.3331, 0.5436], ["Si", 0.1672, 0.6674, 0.5035], ["Si", 0.3348, 0.0017, 0.5047], ["Si", 0.1666, 0.1672, 0.5057], ["Si", 0.3335, 0.5003, 0.5055], ["Si", 0.5012, 0.8343, 0.5055], ["Si", 0.5005, 0.3341, 0.5052], ["Si", 0.6663, 0.6667, 0.5054], ["Si", 0.8328, 0.9996, 0.5059], ["Si", 0.6661, 0.1661, 0.5055], ["Si", 0.832, 0.4995, 0.5042], ["Si", 0.9989, 0.8339, 0.5046], ["Si", 0.9999, 0.3323, 0.5046], ["C", 0.1667, 0.5, 0.4921], ["C", 0.3333, 0.8333, 0.4921], ["C", 0.1667, 1.0, 0.4921], ["C", 0.3333, 0.3333, 0.4921], ["C", 0.5, 0.6667, 0.4921], ["C", 0.5, 0.1667, 0.4921], ["C", 0.6667, 0.5, 0.4921], ["C", 0.8333, 0.8333, 0.4921], ["C", 0.6667, 1.0, 0.4921], ["C", 0.8333, 0.3333, 0.4921], ["C", 0.0, 0.6667, 0.4921], ["C", 0.0, 0.1667, 0.4921], ["Si", 0.1667, 0.5, 0.4537], ["Si", 0.3333, 0.8333, 0.4537], ["Si", 0.1667, 1.0, 0.4537], ["Si", 0.3333, 0.3333, 0.4537], ["Si", 0.5, 0.6667, 0.4537], ["Si", 0.5, 0.1667, 0.4537], ["Si", 0.6667, 0.5, 0.4537], ["Si", 0.8333, 0.8333, 0.4537], ["Si", 0.6667, 1.0, 0.4537], ["Si", 0.8333, 0.3333, 0.4537], ["Si", 0.0, 0.6667, 0.4537], ["Si", 0.0, 0.1667, 0.4537], ["C", 0.1667, 0.6667, 0.4409], ["C", 0.3333, 0.0, 0.4409], ["C", 0.1667, 0.1667, 0.4409], ["C", 0.3333, 0.5, 0.4409], ["C", 0.5, 0.8333, 0.4409], ["C", 0.5, 0.3333, 0.4409], ["C", 0.6667, 0.6667, 0.4409], ["C", 0.8333, 0.0, 0.4409], ["C", 0.6667, 0.1667, 0.4409], ["C", 0.8333, 0.5, 0.4409], ["C", 0.0, 0.8333, 0.4409], ["C", 0.0, 0.3333, 0.4409], ["Si", 0.1667, 0.6667, 0.4026], ["Si", 0.3333, 0.0, 0.4026], ["Si", 0.1667, 0.1667, 0.4026], ["Si", 0.3333, 0.5, 0.4026], ["Si", 0.5, 0.8333, 0.4026], ["Si", 0.5, 0.3333, 0.4026], ["Si", 0.6667, 0.6667, 0.4026], ["Si", 0.8333, 0.0, 0.4026], ["Si", 0.6667, 0.1667, 0.4026], ["Si", 0.8333, 0.5, 0.4026], ["Si", 0.0, 0.8333, 0.4026], ["Si", 0.0, 0.3333, 0.4026], ["C", 1.0, 0.5, 0.39], ["C", 0.1667, 0.8333, 0.39], ["C", 0.0, 0.0, 0.39], ["C", 0.1667, 0.3333, 0.39], ["C", 0.3333, 0.6667, 0.39], ["C", 0.3333, 0.1667, 0.39], ["C", 0.5, 0.5, 0.39], ["C", 0.6667, 0.8333, 0.39], ["C", 0.5, 1.0, 0.39], ["C", 0.6667, 0.3333, 0.39], ["C", 0.8333, 0.6667, 0.39], ["C", 0.8333, 0.1667, 0.39], ["Si", 1.0, 0.5, 0.3516], ["Si", 0.1667, 0.8333, 0.3516], ["Si", 0.0, 0.0, 0.3516], ["Si", 0.1667, 0.3333, 0.3516], ["Si", 0.3333, 0.6667, 0.3516], ["Si", 0.3333, 0.1667, 0.3516], ["Si", 0.5, 0.5, 0.3516], ["Si", 0.6667, 0.8333, 0.3516], ["Si", 0.5, 1.0, 0.3516], ["Si", 0.6667, 0.3333, 0.3516], ["Si", 0.8333, 0.6667, 0.3516], ["Si", 0.8333, 0.1667, 0.3516], ["C", 0.1667, 0.6667, 0.3388], ["C", 0.3333, 0.0, 0.3388], ["C", 0.1667, 0.1667, 0.3388], ["C", 0.3333, 0.5, 0.3388], ["C", 0.5, 0.8333, 0.3388], ["C", 0.5, 0.3333, 0.3388], ["C", 0.6667, 0.6667, 0.3388], ["C", 0.8333, 0.0, 0.3388], ["C", 0.6667, 0.1667, 0.3388], ["C", 0.8333, 0.5, 0.3388], ["C", 0.0, 0.8333, 0.3388], ["C", 0.0, 0.3333, 0.3388], ["H", 0.1667, 0.6667, 0.3171], ["H", 0.3333, 0.0, 0.3171], ["H", 0.1667, 0.1667, 0.3171], ["H", 0.3333, 0.5, 0.3171], ["H", 0.5, 0.8333, 0.3171], ["H", 0.5, 0.3333, 0.3171], ["H", 0.6667, 0.6667, 0.3171], ["H", 0.8333, 0.0, 0.3171], ["H", 0.6667, 0.1667, 0.3171], ["H", 0.8333, 0.5, 0.3171], ["H", 0.0, 0.8333, 0.3171], ["H", 0.0, 0.3333, 0.3171], ["Si", 0.0008, 0.5009, 0.9988], ["Si", 0.1664, 0.8359, 0.9972], ["Si", 0.0036, 0.007, 0.999], ["Si", 0.1637, 0.3324, 0.9991], ["Si", 0.3405, 0.6684, 0.9977], ["Si", 0.3313, 0.1743, 0.9983], ["Si", 0.4998, 0.498, 0.0097], ["Si", 0.6681, 0.834, 0.9994], ["Si", 0.499, 0.9998, 0.9975], ["Si", 0.6707, 0.3346, 0.9989], ["Si", 0.834, 0.6651, 0.9981], ["Si", 0.8272, 0.1624, 0.0002], ["C", 0.1703, 0.6681, 0.0108], ["C", 0.3327, 0.0043, 0.0106], ["C", 0.1682, 0.1713, 0.0132], ["C", 0.3318, 0.4989, 0.0127], ["C", 0.5014, 0.8346, 0.0121], ["C", 0.5025, 0.3319, 0.0131], ["C", 0.6681, 0.6665, 0.0129], ["C", 0.8333, 0.9994, 0.0127], ["C", 0.6636, 0.1663, 0.0125], ["C", 0.8352, 0.5014, 0.0123], ["C", 0.9986, 0.834, 0.0113], ["C", 0.998, 0.3328, 0.0121], ["Si", 0.1676, 0.6677, 0.0499], ["Si", 0.3327, 0.0004, 0.0498], ["Si", 0.1665, 0.1669, 0.0509], ["Si", 0.3318, 0.4999, 0.0517], ["Si", 0.5, 0.8344, 0.0504], ["Si", 0.5004, 0.3315, 0.0519], ["Si", 0.6684, 0.6679, 0.0518], ["Si", 0.8333, 0.0001, 0.0508], ["Si", 0.666, 0.1663, 0.0506], ["Si", 0.8345, 0.5004, 0.0506], ["Si", 0.0002, 0.8333, 0.05], ["Si", 0.9993, 0.3329, 0.0506], ["C", 0.1667, 0.5, 0.0637], ["C", 0.3333, 0.8333, 0.0637], ["C", 0.1667, 1.0, 0.0637], ["C", 0.3333, 0.3333, 0.0637], ["C", 0.5, 0.6667, 0.0637], ["C", 0.5, 0.1667, 0.0637], ["C", 0.6667, 0.5, 0.0637], ["C", 0.8333, 0.8333, 0.0637], ["C", 0.6667, 1.0, 0.0637], ["C", 0.8333, 0.3333, 0.0637], ["C", 0.0, 0.6667, 0.0637], ["C", 0.0, 0.1667, 0.0637], ["Si", 0.1667, 0.5, 0.1021], ["Si", 0.3333, 0.8333, 0.1021], ["Si", 0.1667, 1.0, 0.1021], ["Si", 0.3333, 0.3333, 0.1021], ["Si", 0.5, 0.6667, 0.1021], ["Si", 0.5, 0.1667, 0.1021], ["Si", 0.6667, 0.5, 0.1021], ["Si", 0.8333, 0.8333, 0.1021], ["Si", 0.6667, 1.0, 0.1021], ["Si", 0.8333, 0.3333, 0.1021], ["Si", 0.0, 0.6667, 0.1021], ["Si", 0.0, 0.1667, 0.1021], ["C", 0.1667, 0.6667, 0.1149], ["C", 0.3333, 0.0, 0.1149], ["C", 0.1667, 0.1667, 0.1149], ["C", 0.3333, 0.5, 0.1149], ["C", 0.5, 0.8333, 0.1149], ["C", 0.5, 0.3333, 0.1149], ["C", 0.6667, 0.6667, 0.1149], ["C", 0.8333, 0.0, 0.1149], ["C", 0.6667, 0.1667, 0.1149], ["C", 0.8333, 0.5, 0.1149], ["C", 0.0, 0.8333, 0.1149], ["C", 0.0, 0.3333, 0.1149], ["Si", 0.1667, 0.6667, 0.1532], ["Si", 0.3333, 0.0, 0.1532], ["Si", 0.1667, 0.1667, 0.1532], ["Si", 0.3333, 0.5, 0.1532], ["Si", 0.5, 0.8333, 0.1532], ["Si", 0.5, 0.3333, 0.1532], ["Si", 0.6667, 0.6667, 0.1532], ["Si", 0.8333, 0.0, 0.1532], ["Si", 0.6667, 0.1667, 0.1532], ["Si", 0.8333, 0.5, 0.1532], ["Si", 0.0, 0.8333, 0.1532], ["Si", 0.0, 0.3333, 0.1532], ["C", 1.0, 0.5, 0.1659], ["C", 0.1667, 0.8333, 0.1659], ["C", 0.0, 0.0, 0.1659], ["C", 0.1667, 0.3333, 0.1659], ["C", 0.3333, 0.6667, 0.1659], ["C", 0.3333, 0.1667, 0.1659], ["C", 0.5, 0.5, 0.1659], ["C", 0.6667, 0.8333, 0.1659], ["C", 0.5, 1.0, 0.1659], ["C", 0.6667, 0.3333, 0.1659], ["C", 0.8333, 0.6667, 0.1659], ["C", 0.8333, 0.1667, 0.1659], ["Si", 1.0, 0.5, 0.2043], ["Si", 0.1667, 0.8333, 0.2043], ["Si", 0.0, 0.0, 0.2043], ["Si", 0.1667, 0.3333, 0.2043], ["Si", 0.3333, 0.6667, 0.2043], ["Si", 0.3333, 0.1667, 0.2043], ["Si", 0.5, 0.5, 0.2043], ["Si", 0.6667, 0.8333, 0.2043], ["Si", 0.5, 1.0, 0.2043], ["Si", 0.6667, 0.3333, 0.2043], ["Si", 0.8333, 0.6667, 0.2043], ["Si", 0.8333, 0.1667, 0.2043], ["C", 0.1667, 0.6667, 0.2171], ["C", 0.3333, 0.0, 0.2171], ["C", 0.1667, 0.1667, 0.2171], ["C", 0.3333, 0.5, 0.2171], ["C", 0.5, 0.8333, 0.2171], ["C", 0.5, 0.3333, 0.2171], ["C", 0.6667, 0.6667, 0.2171], ["C", 0.8333, 0.0, 0.2171], ["C", 0.6667, 0.1667, 0.2171], ["C", 0.8333, 0.5, 0.2171], ["C", 0.0, 0.8333, 0.2171], ["C", 0.0, 0.3333, 0.2171], ["H", 0.1667, 0.6667, 0.2388], ["H", 0.3333, 0.0, 0.2388], ["H", 0.1667, 0.1667, 0.2388], ["H", 0.3333, 0.5, 0.2388], ["H", 0.5, 0.8333, 0.2388], ["H", 0.5, 0.3333, 0.2388], ["H", 0.6667, 0.6667, 0.2388], ["H", 0.8333, 0.0, 0.2388], ["H", 0.6667, 0.1667, 0.2388], ["H", 0.8333, 0.5, 0.2388], ["H", 0.0, 0.8333, 0.2388], ["H", 0.0, 0.3333, 0.2388], ["O", 0.989, 0.3354, 0.7819], ["O", 0.0947, 0.828, 0.6931], ["Sc", 0.067, 0.9051, 0.8441], ["Sc", 0.3085, 0.8484, 0.6146], ["O", 0.3204, 0.4398, 0.7888], ["Sc", 0.8243, 0.5011, 0.7303], ["O", 0.1606, 0.3422, 0.9659], ["Sr", 0.4658, 0.4365, 0.6931], ["O", 0.5158, 0.2989, 0.814], ["O", 0.9894, 0.1551, 0.92], ["Sr", 0.1796, 0.162, 0.6189], ["Sr", 0.0927, 0.1932, 0.8012], ["O", 0.5561, 0.3672, 0.6493], ["O", 0.8371, 0.1746, 0.5906], ["O", 0.0579, 0.8632, 0.8043], ["O", 0.8128, 0.1537, 0.9671], ["O", 0.6631, 0.8162, 0.5911], ["O", 0.4263, 0.8076, 0.6415], ["O", 0.8441, 0.6561, 0.5892], ["Sr", 0.8212, 0.1396, 0.7426], ["O", 0.6931, 0.6899, 0.799], ["O", 0.3389, 0.1726, 0.7663], ["O", 0.2742, 0.956, 0.8483], ["O", 0.3829, 0.7954, 0.8996], ["O", 0.0207, 0.4991, 0.7325], ["Sc", 0.0043, 0.8059, 0.6109], ["O", 0.8382, 0.4886, 0.8277], ["Sc", 0.4228, 0.7052, 0.6755], ["Sc", 0.7092, 0.3383, 0.6732], ["Sr", 0.0518, 0.2718, 0.8788], ["O", 0.0229, 0.0353, 0.967], ["O", 0.3408, 0.2155, 0.9661], ["O", 0.3983, 0.1819, 0.708], ["Sc", 0.5318, 0.2054, 0.7391], ["O", 0.9241, 0.6917, 0.7542], ["O", 0.6492, 0.1787, 0.6449], ["O", 0.8559, 0.7577, 0.8547], ["Sr", 0.9057, 0.4037, 0.6128], ["Sr", 0.0613, 0.3679, 0.6929], ["Sr", 0.5441, 0.5769, 0.9465], ["O", 0.3154, 0.0311, 0.6325], ["Sr", 0.7501, 0.2519, 0.8077], ["Sr", 0.1596, 0.1271, 0.7289], ["O", 0.256, 0.6747, 0.7746], ["Sc", 0.7131, 0.573, 0.8302], ["Sc", 0.8248, 0.495, 0.9385], ["O", 0.5868, 0.101, 0.7682], ["O", 0.9034, 0.3734, 0.9149], ["Sc", 0.97, 0.2968, 0.9452], ["Sr", 0.4633, 0.703, 0.7996], ["Sc", 0.8878, 0.817, 0.779], ["Sr", 0.7652, 0.9395, 0.8563], ["Sr", 0.3594, 0.9882, 0.6778], ["Sr", 0.2034, 0.6842, 0.935], ["Sr", 0.436, 0.6188, 0.8805], ["Sr", 0.6763, 0.9877, 0.6227], ["Sc", 0.4227, 0.9277, 0.8695], ["O", 0.1687, 0.8443, 0.5856], ["Sr", 0.331, 0.5412, 0.6182], ["O", 0.6685, 0.7544, 0.9046], ["Sc", 0.4648, 0.37, 0.7814], ["O", 0.3557, 0.1874, 0.5889], ["O", 0.2902, 0.4883, 0.667], ["O", 0.6716, 0.8157, 0.9671], ["Sr", 0.1889, 0.7605, 0.7323], ["O", 0.672, 0.3371, 0.5903], ["O", 0.4954, 0.0069, 0.5911], ["O", 0.0048, 0.9828, 0.5907], ["O", 0.6484, 0.4501, 0.9153], ["Sr", 0.6618, 0.6104, 0.6269], ["O", 0.3849, 0.8092, 0.7037], ["Sc", 0.986, 0.6691, 0.667], ["O", 0.9432, 0.1, 0.7037], ["O", 0.9281, 0.6577, 0.9099], ["Sr", 0.3744, 0.2281, 0.8714], ["O", 0.1581, 0.341, 0.5912], ["O", 0.9924, 0.492, 0.9652], ["O", 0.6214, 0.4131, 0.7515], ["O", 0.5022, 0.9971, 0.9647], ["O", 0.5861, 0.5099, 0.8622], ["O", 0.2277, 0.379, 0.7294], ["O", 0.67, 0.3414, 0.9661], ["O", 0.5343, 0.1262, 0.8842], ["Sr", 0.4805, 0.1627, 0.9345], ["O", 0.3126, 0.6911, 0.5878], ["Sc", 0.7489, 0.6336, 0.891], ["Sr", 0.6598, 0.9575, 0.934], ["O", 0.7157, 0.2781, 0.714], ["O", 0.1615, 0.8342, 0.9644], ["O", 0.8186, 0.6511, 0.965], ["O", 0.9378, 0.0114, 0.7669], ["O", 0.9002, 0.7779, 0.6462], ["Sr", 0.7608, 0.338, 0.875], ["Sc", 0.1981, 0.2194, 0.9348], ["Sc", 0.5127, 0.206, 0.6192], ["O", 0.8349, 0.1874, 0.8493], ["O", 0.2876, 0.3906, 0.9055], ["O", 0.7879, 0.5563, 0.6939], ["O", 0.6041, 0.6994, 0.6737], ["O", 0.2421, 0.0947, 0.9123], ["Sc", 0.1742, 0.4644, 0.7598], ["O", 0.1003, 0.7042, 0.6316], ["Sr", 0.3666, 0.0297, 0.7996], ["O", 0.5081, 0.833, 0.8438], ["Sr", 0.023, 0.6076, 0.7939], ["Sr", 0.8454, 0.8402, 0.6921], ["Sr", 0.0093, 0.8811, 0.9337], ["O", 0.0791, 0.0946, 0.8474], ["O", 0.4917, 0.5002, 0.5903], ["O", 0.9162, 0.4446, 0.6615], ["O", 0.3575, 0.6546, 0.9654]]}, "structure_after_r2scan": {"lattice_angstrom": [[9.228, 5.328, 0.0], [-9.228, 5.328, 0.0], [0.0, 0.0, 49.303]], "sites_fractional": [["Si", 0.0017, 0.5016, 0.547], ["Si", 0.1674, 0.8385, 0.5538], ["Si", 0.0007, 0.9984, 0.558], ["Si", 0.1675, 0.3361, 0.5581], ["Si", 0.333, 0.6726, 0.5557], ["Si", 0.3392, 0.1712, 0.5565], ["Si", 0.4996, 0.4993, 0.5577], ["Si", 0.6657, 0.8275, 0.5584], ["Si", 0.5007, 0.0014, 0.5575], ["Si", 0.6649, 0.3314, 0.5568], ["Si", 0.8348, 0.6662, 0.5564], ["Si", 0.8304, 0.1625, 0.5576], ["C", 0.1669, 0.67, 0.5416], ["C", 0.3363, 0.0029, 0.5429], ["C", 0.1673, 0.1682, 0.5449], ["C", 0.3327, 0.5025, 0.5444], ["C", 0.5024, 0.8355, 0.544], ["C", 0.5028, 0.3362, 0.5431], ["C", 0.6675, 0.6642, 0.544], ["C", 0.8335, 0.998, 0.5448], ["C", 0.6668, 0.1664, 0.5439], ["C", 0.8324, 0.4989, 0.5432], ["C", 0.9984, 0.8336, 0.5429], ["C", 0.9995, 0.332, 0.5438], ["Si", 0.1675, 0.6678, 0.5034], ["Si", 0.3345, 0.0013, 0.5049], ["Si", 0.167, 0.167, 0.5058], ["Si", 0.3339, 0.5002, 0.5056], ["Si", 0.5013, 0.8341, 0.5055], ["Si", 0.5003, 0.3336, 0.5052], ["Si", 0.6668, 0.6666, 0.5056], ["Si", 0.8327, 0.9988, 0.5059], ["Si", 0.6656, 0.1655, 0.5055], ["Si", 0.8319, 0.4996, 0.504], ["Si", 0.999, 0.8342, 0.5048], ["Si", 0.9998, 0.332, 0.5043], ["C", 0.1667, 0.5, 0.4921], ["C", 0.3333, 0.8333, 0.4921], ["C", 0.1667, 1.0, 0.4921], ["C", 0.3333, 0.3333, 0.4921], ["C", 0.5, 0.6667, 0.4921], ["C", 0.5, 0.1667, 0.4921], ["C", 0.6667, 0.5, 0.4921], ["C", 0.8333, 0.8333, 0.4921], ["C", 0.6667, 1.0, 0.4921], ["C", 0.8333, 0.3333, 0.4921], ["C", 0.0, 0.6667, 0.4921], ["C", 0.0, 0.1667, 0.4921], ["Si", 0.1667, 0.5, 0.4537], ["Si", 0.3333, 0.8333, 0.4537], ["Si", 0.1667, 1.0, 0.4537], ["Si", 0.3333, 0.3333, 0.4537], ["Si", 0.5, 0.6667, 0.4537], ["Si", 0.5, 0.1667, 0.4537], ["Si", 0.6667, 0.5, 0.4537], ["Si", 0.8333, 0.8333, 0.4537], ["Si", 0.6667, 1.0, 0.4537], ["Si", 0.8333, 0.3333, 0.4537], ["Si", 0.0, 0.6667, 0.4537], ["Si", 0.0, 0.1667, 0.4537], ["C", 0.1667, 0.6667, 0.4409], ["C", 0.3333, 0.0, 0.4409], ["C", 0.1667, 0.1667, 0.4409], ["C", 0.3333, 0.5, 0.4409], ["C", 0.5, 0.8333, 0.4409], ["C", 0.5, 0.3333, 0.4409], ["C", 0.6667, 0.6667, 0.4409], ["C", 0.8333, 0.0, 0.4409], ["C", 0.6667, 0.1667, 0.4409], ["C", 0.8333, 0.5, 0.4409], ["C", 0.0, 0.8333, 0.4409], ["C", 0.0, 0.3333, 0.4409], ["Si", 0.1667, 0.6667, 0.4026], ["Si", 0.3333, 0.0, 0.4026], ["Si", 0.1667, 0.1667, 0.4026], ["Si", 0.3333, 0.5, 0.4026], ["Si", 0.5, 0.8333, 0.4026], ["Si", 0.5, 0.3333, 0.4026], ["Si", 0.6667, 0.6667, 0.4026], ["Si", 0.8333, 0.0, 0.4026], ["Si", 0.6667, 0.1667, 0.4026], ["Si", 0.8333, 0.5, 0.4026], ["Si", 0.0, 0.8333, 0.4026], ["Si", 0.0, 0.3333, 0.4026], ["C", 1.0, 0.5, 0.39], ["C", 0.1667, 0.8333, 0.39], ["C", 0.0, 0.0, 0.39], ["C", 0.1667, 0.3333, 0.39], ["C", 0.3333, 0.6667, 0.39], ["C", 0.3333, 0.1667, 0.39], ["C", 0.5, 0.5, 0.39], ["C", 0.6667, 0.8333, 0.39], ["C", 0.5, 1.0, 0.39], ["C", 0.6667, 0.3333, 0.39], ["C", 0.8333, 0.6667, 0.39], ["C", 0.8333, 0.1667, 0.39], ["Si", 1.0, 0.5, 0.3516], ["Si", 0.1667, 0.8333, 0.3516], ["Si", 0.0, 0.0, 0.3516], ["Si", 0.1667, 0.3333, 0.3516], ["Si", 0.3333, 0.6667, 0.3516], ["Si", 0.3333, 0.1667, 0.3516], ["Si", 0.5, 0.5, 0.3516], ["Si", 0.6667, 0.8333, 0.3516], ["Si", 0.5, 1.0, 0.3516], ["Si", 0.6667, 0.3333, 0.3516], ["Si", 0.8333, 0.6667, 0.3516], ["Si", 0.8333, 0.1667, 0.3516], ["C", 0.1667, 0.6667, 0.3388], ["C", 0.3333, 0.0, 0.3388], ["C", 0.1667, 0.1667, 0.3388], ["C", 0.3333, 0.5, 0.3388], ["C", 0.5, 0.8333, 0.3388], ["C", 0.5, 0.3333, 0.3388], ["C", 0.6667, 0.6667, 0.3388], ["C", 0.8333, 0.0, 0.3388], ["C", 0.6667, 0.1667, 0.3388], ["C", 0.8333, 0.5, 0.3388], ["C", 0.0, 0.8333, 0.3388], ["C", 0.0, 0.3333, 0.3388], ["H", 0.1667, 0.6667, 0.3171], ["H", 0.3333, 0.0, 0.3171], ["H", 0.1667, 0.1667, 0.3171], ["H", 0.3333, 0.5, 0.3171], ["H", 0.5, 0.8333, 0.3171], ["H", 0.5, 0.3333, 0.3171], ["H", 0.6667, 0.6667, 0.3171], ["H", 0.8333, 0.0, 0.3171], ["H", 0.6667, 0.1667, 0.3171], ["H", 0.8333, 0.5, 0.3171], ["H", 0.0, 0.8333, 0.3171], ["H", 0.0, 0.3333, 0.3171], ["Si", 0.9987, 0.4982, 0.9984], ["Si", 0.1649, 0.8345, 0.9973], ["Si", 0.0034, 0.0049, 0.9991], ["Si", 0.1621, 0.3304, 0.9994], ["Si", 0.34, 0.6669, 0.998], ["Si", 0.3305, 0.172, 0.999], ["Si", 0.4981, 0.4966, 0.0098], ["Si", 0.6679, 0.8322, 0.9999], ["Si", 0.4985, 0.9975, 0.998], ["Si", 0.6678, 0.3322, 0.9994], ["Si", 0.8317, 0.6618, 0.9981], ["Si", 0.827, 0.1609, 0.0007], ["C", 0.1688, 0.6663, 0.0104], ["C", 0.3321, 0.0022, 0.0108], ["C", 0.1669, 0.1693, 0.0132], ["C", 0.3304, 0.4972, 0.0128], ["C", 0.5011, 0.8331, 0.0123], ["C", 0.5009, 0.331, 0.0134], ["C", 0.6669, 0.6643, 0.013], ["C", 0.8336, 0.9982, 0.0128], ["C", 0.6628, 0.1646, 0.0126], ["C", 0.834, 0.4991, 0.0121], ["C", 0.997, 0.8319, 0.0112], ["C", 0.9971, 0.3317, 0.0122], ["Si", 0.1672, 0.6672, 0.0497], ["Si", 0.3325, 0.0, 0.0498], ["Si", 0.1661, 0.1665, 0.0509], ["Si", 0.3315, 0.4994, 0.0518], ["Si", 0.5, 0.8341, 0.0504], ["Si", 0.5002, 0.3316, 0.0521], ["Si", 0.668, 0.6673, 0.0519], ["Si", 0.8333, 0.9999, 0.0508], ["Si", 0.6659, 0.1661, 0.0507], ["Si", 0.8344, 0.5, 0.0505], ["Si", 0.9996, 0.8327, 0.05], ["Si", 0.999, 0.3326, 0.0506], ["C", 0.1667, 0.5, 0.0637], ["C", 0.3333, 0.8333, 0.0637], ["C", 0.1667, 1.0, 0.0637], ["C", 0.3333, 0.3333, 0.0637], ["C", 0.5, 0.6667, 0.0637], ["C", 0.5, 0.1667, 0.0637], ["C", 0.6667, 0.5, 0.0637], ["C", 0.8333, 0.8333, 0.0637], ["C", 0.6667, 1.0, 0.0637], ["C", 0.8333, 0.3333, 0.0637], ["C", 0.0, 0.6667, 0.0637], ["C", 0.0, 0.1667, 0.0637], ["Si", 0.1667, 0.5, 0.1021], ["Si", 0.3333, 0.8333, 0.1021], ["Si", 0.1667, 1.0, 0.1021], ["Si", 0.3333, 0.3333, 0.1021], ["Si", 0.5, 0.6667, 0.1021], ["Si", 0.5, 0.1667, 0.1021], ["Si", 0.6667, 0.5, 0.1021], ["Si", 0.8333, 0.8333, 0.1021], ["Si", 0.6667, 1.0, 0.1021], ["Si", 0.8333, 0.3333, 0.1021], ["Si", 0.0, 0.6667, 0.1021], ["Si", 0.0, 0.1667, 0.1021], ["C", 0.1667, 0.6667, 0.1149], ["C", 0.3333, 0.0, 0.1149], ["C", 0.1667, 0.1667, 0.1149], ["C", 0.3333, 0.5, 0.1149], ["C", 0.5, 0.8333, 0.1149], ["C", 0.5, 0.3333, 0.1149], ["C", 0.6667, 0.6667, 0.1149], ["C", 0.8333, 0.0, 0.1149], ["C", 0.6667, 0.1667, 0.1149], ["C", 0.8333, 0.5, 0.1149], ["C", 0.0, 0.8333, 0.1149], ["C", 0.0, 0.3333, 0.1149], ["Si", 0.1667, 0.6667, 0.1532], ["Si", 0.3333, 0.0, 0.1532], ["Si", 0.1667, 0.1667, 0.1532], ["Si", 0.3333, 0.5, 0.1532], ["Si", 0.5, 0.8333, 0.1532], ["Si", 0.5, 0.3333, 0.1532], ["Si", 0.6667, 0.6667, 0.1532], ["Si", 0.8333, 0.0, 0.1532], ["Si", 0.6667, 0.1667, 0.1532], ["Si", 0.8333, 0.5, 0.1532], ["Si", 0.0, 0.8333, 0.1532], ["Si", 0.0, 0.3333, 0.1532], ["C", 1.0, 0.5, 0.1659], ["C", 0.1667, 0.8333, 0.1659], ["C", 0.0, 0.0, 0.1659], ["C", 0.1667, 0.3333, 0.1659], ["C", 0.3333, 0.6667, 0.1659], ["C", 0.3333, 0.1667, 0.1659], ["C", 0.5, 0.5, 0.1659], ["C", 0.6667, 0.8333, 0.1659], ["C", 0.5, 1.0, 0.1659], ["C", 0.6667, 0.3333, 0.1659], ["C", 0.8333, 0.6667, 0.1659], ["C", 0.8333, 0.1667, 0.1659], ["Si", 1.0, 0.5, 0.2043], ["Si", 0.1667, 0.8333, 0.2043], ["Si", 0.0, 0.0, 0.2043], ["Si", 0.1667, 0.3333, 0.2043], ["Si", 0.3333, 0.6667, 0.2043], ["Si", 0.3333, 0.1667, 0.2043], ["Si", 0.5, 0.5, 0.2043], ["Si", 0.6667, 0.8333, 0.2043], ["Si", 0.5, 1.0, 0.2043], ["Si", 0.6667, 0.3333, 0.2043], ["Si", 0.8333, 0.6667, 0.2043], ["Si", 0.8333, 0.1667, 0.2043], ["C", 0.1667, 0.6667, 0.2171], ["C", 0.3333, 0.0, 0.2171], ["C", 0.1667, 0.1667, 0.2171], ["C", 0.3333, 0.5, 0.2171], ["C", 0.5, 0.8333, 0.2171], ["C", 0.5, 0.3333, 0.2171], ["C", 0.6667, 0.6667, 0.2171], ["C", 0.8333, 0.0, 0.2171], ["C", 0.6667, 0.1667, 0.2171], ["C", 0.8333, 0.5, 0.2171], ["C", 0.0, 0.8333, 0.2171], ["C", 0.0, 0.3333, 0.2171], ["H", 0.1667, 0.6667, 0.2388], ["H", 0.3333, 0.0, 0.2388], ["H", 0.1667, 0.1667, 0.2388], ["H", 0.3333, 0.5, 0.2388], ["H", 0.5, 0.8333, 0.2388], ["H", 0.5, 0.3333, 0.2388], ["H", 0.6667, 0.6667, 0.2388], ["H", 0.8333, 0.0, 0.2388], ["H", 0.6667, 0.1667, 0.2388], ["H", 0.8333, 0.5, 0.2388], ["H", 0.0, 0.8333, 0.2388], ["H", 0.0, 0.3333, 0.2388], ["O", 0.9823, 0.2682, 0.7771], ["O", 0.0814, 0.8213, 0.6962], ["Sc", 0.0673, 0.9157, 0.8448], ["Sc", 0.3134, 0.8492, 0.6147], ["O", 0.3075, 0.4263, 0.7879], ["Sc", 0.8196, 0.4806, 0.7307], ["O", 0.1565, 0.337, 0.966], ["Sr", 0.4781, 0.4308, 0.6943], ["O", 0.5316, 0.3248, 0.8097], ["O", 0.9808, 0.1432, 0.9205], ["Sr", 0.1906, 0.1686, 0.6194], ["Sr", 0.1126, 0.1594, 0.7971], ["O", 0.5666, 0.3629, 0.6499], ["O", 0.8359, 0.1684, 0.5903], ["O", 0.0036, 0.8756, 0.8055], ["O", 0.8139, 0.1504, 0.9677], ["O", 0.6604, 0.8106, 0.591], ["O", 0.4313, 0.8029, 0.6418], ["O", 0.8481, 0.6561, 0.5897], ["Sr", 0.819, 0.1216, 0.7383], ["O", 0.6541, 0.6372, 0.7941], ["O", 0.3282, 0.1657, 0.7684], ["O", 0.2249, 0.8642, 0.8397], ["O", 0.3745, 0.7922, 0.8989], ["O", 0.0112, 0.4702, 0.7315], ["Sc", 0.0059, 0.8079, 0.612], ["O", 0.8395, 0.4802, 0.8287], ["Sc", 0.4218, 0.6933, 0.6756], ["Sc", 0.7166, 0.3328, 0.6725], ["Sr", 0.058, 0.237, 0.8774], ["O", 0.0258, 0.0312, 0.9669], ["O", 0.3399, 0.211, 0.9666], ["O", 0.3865, 0.1547, 0.7086], ["Sc", 0.5261, 0.1932, 0.7383], ["O", 0.9205, 0.6517, 0.7596], ["O", 0.6761, 0.1904, 0.6417], ["O", 0.879, 0.8063, 0.8636], ["Sr", 0.8976, 0.3869, 0.6132], ["Sr", 0.0755, 0.3689, 0.6912], ["Sr", 0.5432, 0.5721, 0.9471], ["O", 0.3282, 0.0351, 0.6334], ["Sr", 0.7926, 0.2541, 0.8052], ["Sr", 0.1526, 0.1102, 0.7261], ["O", 0.2283, 0.6455, 0.7765], ["Sc", 0.6737, 0.5157, 0.8244], ["Sc", 0.8094, 0.4775, 0.9379], ["O", 0.5924, 0.1079, 0.7698], ["O", 0.8572, 0.3351, 0.9169], ["Sc", 0.9643, 0.2908, 0.9447], ["Sr", 0.4443, 0.683, 0.7989], ["Sc", 0.8537, 0.7781, 0.7755], ["Sr", 0.733, 0.9184, 0.8595], ["Sr", 0.333, 0.9581, 0.6783], ["Sr", 0.2049, 0.6871, 0.9364], ["Sr", 0.4265, 0.6102, 0.8818], ["Sr", 0.6801, 0.9825, 0.6224], ["Sc", 0.3907, 0.8974, 0.8656], ["O", 0.1673, 0.8396, 0.5864], ["Sr", 0.3347, 0.5417, 0.6171], ["O", 0.6562, 0.7379, 0.9059], ["Sc", 0.4586, 0.3798, 0.7762], ["O", 0.3585, 0.1841, 0.589], ["O", 0.3018, 0.4786, 0.6654], ["O", 0.6736, 0.8125, 0.9676], ["Sr", 0.1692, 0.734, 0.7347], ["O", 0.675, 0.3383, 0.5899], ["O", 0.498, 0.0062, 0.5912], ["O", 0.0085, 0.9846, 0.5915], ["O", 0.6319, 0.4309, 0.9129], ["Sr", 0.662, 0.6027, 0.6266], ["O", 0.3548, 0.7742, 0.7036], ["Sc", 0.9815, 0.6663, 0.6681], ["O", 0.9557, 0.1072, 0.6988], ["O", 0.9176, 0.6387, 0.9103], ["Sr", 0.39, 0.2556, 0.8769], ["O", 0.1567, 0.3403, 0.5913], ["O", 0.988, 0.4862, 0.9645], ["O", 0.6017, 0.4046, 0.7454], ["O", 0.5007, 0.9917, 0.9651], ["O", 0.5893, 0.5196, 0.8599], ["O", 0.2335, 0.3684, 0.7298], ["O", 0.6587, 0.3346, 0.9665], ["O", 0.5117, 0.1086, 0.872], ["Sr", 0.4729, 0.1519, 0.9359], ["O", 0.3111, 0.6904, 0.5878], ["Sc", 0.7487, 0.6307, 0.8895], ["Sr", 0.6645, 0.9558, 0.9354], ["O", 0.7068, 0.2616, 0.7135], ["O", 0.1584, 0.8342, 0.9645], ["O", 0.8124, 0.6438, 0.9649], ["O", 0.8923, 0.939, 0.7518], ["O", 0.8941, 0.7693, 0.647], ["Sr", 0.7557, 0.3163, 0.8735], ["Sc", 0.1863, 0.2019, 0.9374], ["Sc", 0.5201, 0.2026, 0.6186], ["O", 0.8447, 0.1722, 0.8487], ["O", 0.2804, 0.3804, 0.9058], ["O", 0.7905, 0.545, 0.6949], ["O", 0.6039, 0.6925, 0.6783], ["O", 0.2373, 0.0864, 0.9133], ["Sc", 0.1551, 0.4384, 0.7593], ["O", 0.1146, 0.725, 0.635], ["Sr", 0.406, 0.0675, 0.8035], ["O", 0.4865, 0.8049, 0.8436], ["Sr", 0.0576, 0.6635, 0.8056], ["Sr", 0.8448, 0.8382, 0.6954], ["Sr", 0.9914, 0.8637, 0.934], ["O", 0.1587, 0.1287, 0.8458], ["O", 0.4921, 0.4952, 0.5904], ["O", 0.9243, 0.4478, 0.6612], ["O", 0.3579, 0.6523, 0.9657]]}, "definitions": "The barrier for holes is the channel's valence edge less the insulator's, and that for electrons is the insulator's conduction edge less the channel's. By our own rule, the glass's valence edge passes over one filled level for every 20 anions, which in oxides usually puts it 0.2 to 0.7 eV under the highest, and with nitrogen can put it further. Its conduction edge passes over up to as many empty levels that are spread over fewer than ten atoms.", "run_times": ["r²SCAN and HSE06 on the channel's crystal (8 atoms): 8 s on 16 vCPUs (Intel Xeon).", "melt, quench and vibrations of the glass with PET-MAD, 6 runs (99 atoms): 781 to 2,694 s each on 4 vCPUs (AMD EPYC, Intel Xeon).", "r²SCAN relaxation of the glass in the DFT code, 6 runs (99 atoms): 149 to 707 s each on 16 vCPUs (AMD EPYC, Intel Xeon).", "levels of the glass in the DFT code, once with HSE06 and twice with dielectric-dependent PBE0, 6 runs (99 atoms): 249 to 1,090 s each on 16 vCPUs (AMD EPYC, Intel Xeon).", "melt and quench of the insulator on the channel with PET-MAD, 10 runs (279 atoms): 1,026 to 2,203 s each on 16 vCPUs (AMD EPYC).", "r²SCAN relaxation of the stack in the DFT code, 10 runs (375 atoms): 272 to 489 s each on 16 vCPUs (AMD EPYC, Intel Xeon)."]}